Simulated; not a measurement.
{"formula": "C10H14Cl2CoN2O2", "space_group": "P-1", "property": "electric field gradients and quadrupole couplings", "method": {"name": "r²SCAN+rVV10", "program": "dft", "known_error": "In our tests on 74 crystals, none a known magnet or with a U, 83 quadrupole couplings lay typically 10% from the measured ones, but small ones can be far off, and in four salts with nearly degenerate d orbitals Fe's Mössbauer splittings were mostly 1.6 to 3 times too large."}, "notes": ["The gradients are for atoms at rest. Vzz is the tensor's principal value of largest size. A coupling is the size of eQVzz/h, for the isotope's tabulated quadrupole moment Q (Stone, IAEA, INDC(NDS)-0833, 2021). A site's number counts its element's sites in the structure's order.", "The gradients are those of the magnetic state, whose order, uneven filling of the orbitals or slight distortion can give a site a gradient or an asymmetry that the structure's symmetry forbids. Where it makes a site's atoms differ, the largest is given. An NQR line leaves out the hyperfine field of that order, which would split it.", "Our tests had no ²H, and no ¹⁴N in a molecule. Where water or a CH₃, NH₃ or NH₄ group turns, a measured coupling is an average, and can be far smaller.", "The remaining notes are on the crystal's structure and ground state.", "Without a U, the gap in r²SCAN+rVV10 of a compound with moments on an open d shell can be several times too narrow.", "r²SCAN+rVV10 can choose the wrong magnetic order, or give one to a crystal that really has none."], "caution": "Some of these results are doubtful; see the notes after them.", "structure": {"cell": {"a": 6.098, "b": 6.448, "c": 8.397, "alpha": 108.15, "beta": 103.51, "gamma": 97.77}, "sites": [["N", "2i", 0.0284, 0.148, 0.2672], ["H", "2i", 0.0895, 0.3827, 0.7628], ["H", "2i", 0.2475, 0.4074, 0.047], ["H", "2i", 0.2975, 0.7878, 0.4564], ["H", "2i", 0.3246, 0.9267, 0.7736], ["H", "2i", 0.3834, 0.2327, 0.333], ["H", "2i", 0.4161, 0.2469, 0.0038], ["H", "2i", 0.4398, 0.3916, 0.6555], ["Co", "1a", 0, 0, 0], ["C", "2i", 0.0733, 0.3165, 0.6241], ["C", "2i", 0.1425, 0.7755, 0.4979], ["C", "2i", 0.1579, 0.8555, 0.6747], ["C", "2i", 0.2378, 0.2349, 0.386], ["C", "2i", 0.2675, 0.3223, 0.5643], ["O", "2i", 0.2746, 0.2591, 0.0395], ["Cl", "2i", 0.2739, 0.7622, 0.0704]], "relaxed_in": "r²SCAN+rVV10", "starting_structure": "a measured one from the Crystallography Open Database"}, "values": {"sites": {"N": {"Vzz_1e21_V_per_m2": -6.71, "asymmetry": 0.18, "isotope": "14N", "quadrupole_coupling_size_MHz": 3.32, "highest_NQR_line_MHz": 2.64}, "H1": {"Vzz_1e21_V_per_m2": 2.82, "asymmetry": 0.04, "isotope": "2H", "quadrupole_coupling_size_MHz": 0.195, "highest_NQR_line_MHz": 0.148}, "H2": {"Vzz_1e21_V_per_m2": 3.62, "asymmetry": 0.12, "isotope": "2H", "quadrupole_coupling_size_MHz": 0.25, "highest_NQR_line_MHz": 0.196}, "H3": {"Vzz_1e21_V_per_m2": 2.9, "asymmetry": 0.05, "isotope": "2H", "quadrupole_coupling_size_MHz": 0.2, "highest_NQR_line_MHz": 0.153}, "H4": {"Vzz_1e21_V_per_m2": 2.75, "asymmetry": 0.09, "isotope": "2H", "quadrupole_coupling_size_MHz": 0.19, "highest_NQR_line_MHz": 0.147}, "H5": {"Vzz_1e21_V_per_m2": 2.85, "asymmetry": 0.08, "isotope": "2H", "quadrupole_coupling_size_MHz": 0.197, "highest_NQR_line_MHz": 0.152}, "H6": {"Vzz_1e21_V_per_m2": 3.43, "asymmetry": 0.14, "isotope": "2H", "quadrupole_coupling_size_MHz": 0.237, "highest_NQR_line_MHz": 0.186}, "H7": {"Vzz_1e21_V_per_m2": 2.86, "asymmetry": 0.07, "isotope": "2H", "quadrupole_coupling_size_MHz": 0.197, "highest_NQR_line_MHz": 0.151}, "Co": {"Vzz_1e21_V_per_m2": -11.6, "asymmetry": 0.63, "isotope": "59Co", "quadrupole_coupling_size_MHz": 117, "highest_NQR_line_MHz": 24.1}, "C1": {"Vzz_1e21_V_per_m2": 4.05, "asymmetry": 0.03}, "C2": {"Vzz_1e21_V_per_m2": 2.96, "asymmetry": 0.12}, "C3": {"Vzz_1e21_V_per_m2": 3.08, "asymmetry": 0.8}, "C4": {"Vzz_1e21_V_per_m2": 2.87, "asymmetry": 0.88}, "C5": {"Vzz_1e21_V_per_m2": 2.92, "asymmetry": 0.08}, "O": {"Vzz_1e21_V_per_m2": -14.8, "asymmetry": 0.63, "isotope": "17O", "quadrupole_coupling_size_MHz": 9.15, "highest_NQR_line_MHz": 2.58}, "Cl": {"Vzz_1e21_V_per_m2": 6.46, "asymmetry": 0.72, "Vzz_axis": "at 56° to the line to its nearest atom, an H", "isotope": "35Cl", "quadrupole_coupling_size_MHz": 12.8, "highest_NQR_line_MHz": 6.91}}}, "ground_state": {"method": "r²SCAN+rVV10", "program": "dft", "energy_above_hull_meV_per_atom": 167, "magnetic_order": "antiferromagnetic"}, "notes_on_the_results": {"notes": ["By Löwdin's projections, Cl's p orbital along the axis of Vzz holds 1.83 electrons, and the two across it 1.92 each on average. These counts move charge from anions to cations, so they compare only between sites with like neighbours, and to about 0.03 electron. In our tests an imbalance of under 0.2 electron followed the gradient poorly.", "Where the asymmetry is near 1, Vzz's sign and axis say little.", "The remaining notes are on the crystal's structure and ground state.", "Its volume ends 6% smaller than in the measured structure from which it began. The calculation leaves out thermal and zero-point expansion."]}, "run_times": {"this_property": ["r²SCAN+rVV10 single point with electric field gradients (62 atoms, 72 k-points, spin-polarised): 2.2 min on 16 vCPUs (AMD EPYC).", "r²SCAN+rVV10 single point (62 atoms, 72 k-points, spin-polarised): 2.1 min on 16 vCPUs (AMD EPYC).", "Together these used 69 vCPU-minutes."]}}